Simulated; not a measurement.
{"formula": "BiMn6O8(PO4)", "space_group": "F-43m", "property": "electric field gradients and quadrupole couplings", "method": {"name": "r²SCAN+U (U = 1.7 eV on Mn)", "program": "dft", "known_error": "In our tests on 74 crystals, none a known magnet or with a U, 83 quadrupole couplings lay typically 10% from the measured ones, but small ones can be far off, and in four salts with nearly degenerate d orbitals Fe's Mössbauer splittings were mostly 1.6 to 3 times too large."}, "notes": ["The gradients are for atoms at rest. Vzz is the tensor's principal value of largest size. A coupling is the size of eQVzz/h, for the isotope's tabulated quadrupole moment Q (Stone, IAEA, INDC(NDS)-0833, 2021). A site's number counts its element's sites in the structure's order.", "Spin–orbit coupling is left out, which can move the gradients at and beside Bi. In our tests it moved some heavy elements' by next to nothing, and Bi's in Bi₂Se₃ by over half.", "The gradients are those of the magnetic state, whose order, uneven filling of the orbitals or slight distortion can give a site a gradient or an asymmetry that the structure's symmetry forbids. Where it makes a site's atoms differ, the largest is given. An NQR line leaves out the hyperfine field of that order, which would split it.", "The remaining notes are on the crystal's structure and ground state.", "r²SCAN+U can choose the wrong magnetic order, or give one to a crystal that really has none."], "caution": "Some of these results are doubtful; see the notes after them.", "structure": {"cell": {"a": 9.706}, "sites": [["Bi", "4a", 0, 0, 0], ["Mn", "24g", 0.0034, 0.25, 0.25], ["P", "4b", 0.5, 0.5, 0.5], ["O", "16e", 0.1432, 0.1432, 0.1432], ["O", "16e", 0.4088, 0.4088, 0.4088], ["O", "16e", 0.8536, 0.8536, 0.8536]], "relaxed_in": "r²SCAN+U (U = 1.7 eV on Mn)", "starting_structure": "a calculated one from the Materials Project"}, "values": {"sites": {"Bi": {"Vzz_1e21_V_per_m2": 0.0}, "Mn": {"Vzz_1e21_V_per_m2": 5.45, "asymmetry": 0.07, "Vzz_axis": "along ⟨110⟩", "isotope": "55Mn", "quadrupole_coupling_size_MHz": 43.5, "highest_NQR_line_MHz": 13.0}, "P": {"Vzz_1e21_V_per_m2": 0.0}, "O1": {"Vzz_1e21_V_per_m2": -4.19, "asymmetry": 0.0, "isotope": "17O", "quadrupole_coupling_size_MHz": 2.59, "highest_NQR_line_MHz": 0.778}, "O2": {"Vzz_1e21_V_per_m2": 6.75, "asymmetry": 0.0, "isotope": "17O", "quadrupole_coupling_size_MHz": 4.18, "highest_NQR_line_MHz": 1.25}, "O3": {"Vzz_1e21_V_per_m2": -7.0, "asymmetry": 0.0, "isotope": "17O", "quadrupole_coupling_size_MHz": 4.34, "highest_NQR_line_MHz": 1.3}}}, "ground_state": {"method": "r²SCAN+U", "program": "dft", "energy_above_hull_meV_per_atom": 27, "magnetic_order": "ferromagnetic", "kind_of_order_is_decided_in_this_method": false}, "notes_on_the_results": {"notes": ["Among the atoms of Mn, Vzz lies along 6 different directions.", "By Löwdin's projections, Mn's d orbitals hold 5.06 electrons, and dxy + dx²−y² − (dxz + dyz)/2 − dz² is −0.17, with z along the axis of Vzz. These counts move charge from anions to cations, so they compare only between sites with like neighbours, and to about 0.03 electron. A positive imbalance makes Vzz more positive, but uneven p orbitals, which aren't counted, often outweigh it.", "At O1, O2 and O3, a coarser mesh of k-points may change the gradient by up to a quarter, or by 0.04 × 10²¹ V/m² where it is small.", "The remaining notes are on the crystal's structure and ground state.", "The gap depends on the magnetic order: on the k-points of the final runs in r²SCAN+U, an order with opposed spins at +10.3 meV per Mn has a gap of about 0.4 eV, where the given order has none.", "The electrons with a U may settle in several states, and this is the lowest that a search found in this cell.", "The crystal comes out as a metal with its U, which suits insulators: a U favours moments, and an order of charges or orbitals that would open a gap can be missed."]}, "run_times": {"this_property": ["r²SCAN+U single point with electric field gradients, 2 runs (20 atoms, spin-polarised): 26 s (7×7×7 k-mesh) and 46 s (1,024 k-points) on 16 vCPUs (AMD EPYC).", "r²SCAN+U single point (20 atoms, 7×7×7 k-mesh, spin-polarised): 31 s on 16 vCPUs (AMD EPYC).", "Together these used 27 vCPU-minutes."]}}